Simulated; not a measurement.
{"formula": "K2TaO3F", "space_group": "I4mm", "property": "electric field gradients and quadrupole couplings", "method": {"name": "r²SCAN", "program": "dft", "known_error": "In our tests on 74 crystals, 83 quadrupole couplings of various elements lay typically 10% from the measured ones, and within 25% four times in five, though small ones can be far off."}, "notes": ["The gradients are for atoms at rest. Vzz is the tensor's principal value of largest size. A coupling is the size of eQVzz/h, for the isotope's tabulated quadrupole moment Q (Stone, IAEA, INDC(NDS)-0833, 2021). A site's number counts its element's sites in the structure's order.", "Spin–orbit coupling is left out, which can move the gradients at and beside Ta. In our tests it moved some heavy elements' by next to nothing, and Bi's in Bi₂Se₃ by over half.", "The remaining notes are on the crystal's structure and ground state.", "The gap in r²SCAN is typically 20 to 30% too narrow, by our tests."], "values": {"sites": {"K1": {"Vzz_1e21_V_per_m2": 0.181, "asymmetry": 0.0, "Vzz_axis": "along c (towards a neighbouring F)", "isotope": "39K", "quadrupole_coupling_size_MHz": 0.264, "highest_NQR_line_MHz": 0.132}, "K2": {"Vzz_1e21_V_per_m2": -0.94, "asymmetry": 0.0, "Vzz_axis": "along c (towards a neighbouring O)", "isotope": "39K", "quadrupole_coupling_size_MHz": 1.36, "highest_NQR_line_MHz": 0.682}, "Ta": {"Vzz_1e21_V_per_m2": 15.7, "asymmetry": 0.0, "isotope": "181Ta", "quadrupole_coupling_size_MHz": 1202, "highest_NQR_line_MHz": 258}, "O1": {"Vzz_1e21_V_per_m2": -1.46, "asymmetry": 0.0, "isotope": "17O", "quadrupole_coupling_size_MHz": 0.901, "highest_NQR_line_MHz": 0.27}, "O2": {"Vzz_1e21_V_per_m2": 2.78, "asymmetry": 0.02, "isotope": "17O", "quadrupole_coupling_size_MHz": 1.72, "highest_NQR_line_MHz": 0.516}, "F": {"Vzz_1e21_V_per_m2": 3.92, "asymmetry": 0.0}}}, "structure": {"cell": {"a": 3.95, "c": 13.702}, "sites": [["K", "2a", 0, 0, 0], ["K", "2a", 0, 0, 0.3084], ["Ta", "2a", 0, 0, 0.6465], ["O", "2a", 0, 0, 0.513], ["O", "4b", 0, 0.5, 0.1631], ["F", "2a", 0, 0, 0.809]], "relaxed_in": "r²SCAN", "starting_structure": "a calculated one, made by putting other elements into a structure from the Materials Project or the Crystallography Open Database and relaxing it with the learned potential PET-OMat"}, "ground_state": {"method": "r²SCAN", "program": "dft", "energy_above_hull_meV_per_atom": 4, "magnetic_order": "none"}, "run_times": {"this_property": ["r²SCAN single point with electric field gradients (7 atoms, 400 k-points): 18 s on 4 vCPUs (Intel Xeon)."]}}